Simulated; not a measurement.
{"material": "amorphous Ga₈₅Si₁₅ oxide", "family": "amorphous oxide semiconductors", "design": {"base": "Ga", "second": "Si", "second_percent": 15, "third": null, "third_percent": 0, "fourth": null, "fourth_percent": 0}, "nominal_atomic_percent": {"Ga": 33.01, "O": 61.17, "Si": 5.83}, "method": "One cell of this glass, which learned potentials quenched from the melt and DFT then relaxed. One cell's values scatter about the glass's. Springs kept the hot anions from pairing. So fast a quench leaves more disorder than a real glass has, and the composition may really crystallise or unmix. VASP then calculated the cells in r²SCAN+rVV10 at one k-point, without spin. A cell counts as relaxed if no force is over 0.15 eV/Å. A learned potential proposes how the ions follow a strain or a field, and directions in which it slides are pinned. That can leave one cell's modulus a fifth too high. The moduli are Voigt's averages, an upper bound. Neighbours are counted within 1.32 times the cation's usual distance to its three nearest anions, and their means are over the cations. The mean bond length averages each kind of bond's median. The formation energy is from the elements' crystals and molecules, whose runs had their own cutoff and k-meshes, with no correction. The electrons' responses are plain r²SCAN's. The spectrum is of independent electrons on a finer mesh, with the empty bands raised by HSE06's shift. Tauc's line is fitted where α is 30,000 to 200,000 per cm, and no gap is given where it ends well below the cells' lowest transitions. The index is at 633 nm, from ε∞ in a finite field, with that spectrum's dispersion.", "check_against_measurements": {"summary": "Against measurements on dense films and bulk glasses of oxides and oxynitrides, this method's mean error, and its root-mean-square error in a change, were: density 1% low and 5% (45 cases); Young's modulus 18% low and 21% (29 cases); index 1% high and 3% (34 cases); dielectric constant κ 3% low and 37% (76 cases); Tauc gap 13% low and 23% (31 cases, and 1 with no value). Over amorphous materials of all sorts, they were 1% high and 2% for 50 bond lengths, and 1% high and 13% for 53 coordination numbers. No formation energy or thermal conductivity was compared.", "properties": {"density": {"bar": "met", "least_change_taken_as_resolved": "12%"}, "Young's modulus": {"bar": "missed, with an error in a change of 21% (23% among films), against a bar of 11% and 64% for predicting no change", "least_change_taken_as_resolved": "26%"}, "refractive index": {"bar": "missed, with an error in a change of 4.1% among films, against a bar of 3.5% and 19% for predicting no change", "least_change_taken_as_resolved": "7%"}, "dielectric constant κ": {"bar": "missed, with an error in a change of 37% (45% among films), against a bar of 15% and 90% for predicting no change", "least_change_taken_as_resolved": "57%"}, "mean bond length": {"bar": "missed, with an error in a change of 2.7% among films, against a bar of 2% and 22% for predicting no change", "least_change_taken_as_resolved": "4%"}, "mean coordination number": {"bar": "missed, with an error in a change of 13% (15% among films), against a bar of 10% and 69% for predicting no change", "least_change_taken_as_resolved": "17%"}}}, "atoms_in_the_cell": {"Ga": 34, "O": 63, "Si": 6}, "density_g_per_cm3": 4.822, "youngs_modulus_gpa": 107.005, "mean_coordination": 4.55, "mean_bond_length_angstrom": 1.855, "formation_energy_ev_per_atom": -2.162, "bulk_modulus_gpa": 91.556, "shear_modulus_gpa": 40.991, "failures": [], "structure_from_the_learned_potential": {"cubic_cell_side_angstrom": 10.73, "positions_angstrom": {"Ga": [[6.603, 7.25, 0.737], [7.171, 10.0, 9.823], [0.37, 5.591, 6.469], [9.548, 9.639, 1.861], [6.089, 4.227, 10.119], [4.245, 3.949, 7.388], [3.567, 9.956, 3.726], [10.329, 0.578, 9.66], [1.218, 2.508, 8.102], [3.23, 2.712, 2.516], [5.443, 6.831, 8.501], [2.793, 10.666, 9.248], [6.844, 2.832, 5.684], [0.339, 8.883, 7.23], [5.357, 0.47, 1.157], [8.343, 2.442, 10.256], [3.695, 9.708, 6.898], [1.279, 5.073, 3.599], [7.598, 5.417, 3.048], [4.473, 5.303, 1.947], [3.996, 8.379, 0.319], [6.788, 0.075, 3.641], [1.776, 0.253, 1.176], [2.8, 4.62, 9.979], [0.481, 3.178, 1.14], [3.303, 6.889, 5.156], [2.728, 7.299, 8.209], [9.599, 9.423, 4.814], [6.611, 2.717, 2.389], [8.346, 7.196, 7.214], [5.557, 1.448, 8.488], [9.173, 3.882, 7.55], [1.178, 6.525, 0.552], [10.432, 1.072, 6.123]], "O": [[0.196, 3.725, 2.843], [4.113, 0.368, 8.042], [10.712, 8.733, 3.052], [10.45, 4.86, 4.818], [6.356, 6.079, 9.917], [8.506, 9.901, 3.388], [2.749, 3.466, 8.571], [4.112, 2.584, 6.181], [8.46, 0.646, 9.786], [8.278, 7.793, 8.948], [10.278, 1.963, 4.541], [7.12, 3.291, 0.6], [4.262, 8.12, 9.172], [4.937, 6.326, 4.693], [9.327, 5.71, 7.223], [6.671, 1.448, 6.989], [3.51, 0.015, 5.401], [7.892, 6.663, 1.8], [1.321, 4.63, 0.395], [0.419, 10.056, 5.755], [4.063, 5.73, 7.859], [2.771, 8.18, 3.903], [1.454, 1.104, 9.504], [6.021, 8.95, 0.227], [0.324, 4.029, 7.524], [2.047, 10.064, 2.725], [8.659, 9.037, 0.329], [7.075, 0.851, 1.902], [3.76, 7.952, 6.592], [6.361, 10.046, 5.329], [6.48, 1.934, 4.153], [4.79, 2.129, 1.815], [10.346, 9.384, 8.947], [1.98, 2.056, 1.318], [6.848, 9.826, 7.954], [8.619, 3.332, 5.82], [5.95, 4.391, 6.215], [1.175, 6.6, 2.527], [8.715, 0.065, 6.045], [1.685, 1.627, 6.493], [5.968, 4.537, 2.694], [5.088, 10.156, 2.786], [4.36, 4.484, 0.244], [10.405, 7.133, 10.523], [3.415, 10.337, 0.251], [8.409, 3.728, 3.231], [2.164, 8.182, 1.087], [2.161, 9.366, 8.057], [9.493, 8.182, 6.188], [2.014, 5.622, 5.279], [1.086, 7.155, 7.287], [2.687, 1.889, 4.008], [5.35, 3.237, 8.73], [3.03, 4.527, 2.811], [7.997, 3.599, 8.883], [2.388, 6.428, 9.819], [10.122, 2.418, 10.664], [5.894, 0.693, 10.107], [0.036, 10.58, 0.769], [10.24, 1.596, 7.914], [7.547, 6.062, 4.76], [6.502, 6.878, 6.948], [4.792, 7.058, 1.439]], "Si": [[7.196, 10.624, 6.591], [9.701, 3.461, 4.267], [9.515, 8.252, 9.872], [2.988, 1.646, 5.538], [6.193, 5.903, 5.588], [1.568, 8.294, 2.688]]}}, "structure_relaxed_by_dft": {"cubic_cell_side_angstrom": 10.689, "positions_angstrom": {"Ga": [[6.574, 7.282, 0.761], [7.11, 9.969, 9.769], [0.369, 5.554, 6.471], [9.446, 9.603, 1.842], [6.129, 4.249, 10.065], [4.223, 3.964, 7.339], [3.53, 9.929, 3.728], [10.277, 0.563, 9.609], [1.225, 2.495, 8.094], [3.229, 2.703, 2.496], [5.46, 6.856, 8.456], [2.801, 10.619, 9.215], [6.814, 2.82, 5.653], [0.37, 8.843, 7.195], [5.336, 0.406, 1.141], [8.284, 2.404, 10.254], [3.783, 9.675, 6.89], [1.281, 5.044, 3.602], [7.609, 5.387, 3.022], [4.484, 5.299, 1.975], [3.926, 8.322, 0.31], [6.729, 0.034, 3.629], [1.745, 0.248, 1.17], [2.84, 4.622, 9.962], [0.477, 3.163, 1.121], [3.302, 6.86, 5.128], [2.746, 7.28, 8.182], [9.594, 9.354, 4.76], [6.579, 2.682, 2.384], [8.32, 7.155, 7.121], [5.542, 1.495, 8.452], [9.14, 3.829, 7.556], [1.155, 6.506, 0.557], [10.39, 1.051, 6.095]], "O": [[0.193, 3.699, 2.832], [4.094, 0.426, 8.007], [10.629, 8.703, 3.06], [10.416, 4.816, 4.816], [6.348, 6.116, 9.898], [8.421, 9.817, 3.385], [2.759, 3.466, 8.549], [4.107, 2.588, 6.135], [8.409, 0.628, 9.725], [8.229, 7.776, 8.854], [10.226, 1.907, 4.494], [7.109, 3.309, 0.64], [4.281, 8.154, 9.119], [4.935, 6.327, 4.602], [9.274, 5.657, 7.203], [6.668, 1.442, 6.964], [3.495, 0.024, 5.402], [7.883, 6.668, 1.797], [1.316, 4.619, 0.371], [0.447, 10.014, 5.715], [4.057, 5.739, 7.85], [2.728, 8.149, 3.901], [1.445, 1.088, 9.468], [5.965, 8.984, 0.268], [0.334, 4.023, 7.564], [1.995, 10.041, 2.74], [8.582, 8.977, 0.301], [7.068, 0.815, 1.88], [3.781, 7.921, 6.554], [6.281, 9.982, 5.329], [6.446, 1.892, 4.14], [4.778, 2.08, 1.811], [10.308, 9.344, 8.9], [1.98, 2.052, 1.285], [6.751, 9.764, 7.918], [8.604, 3.288, 5.804], [5.927, 4.399, 6.156], [1.139, 6.579, 2.535], [8.675, 0.012, 6.026], [1.666, 1.647, 6.463], [5.959, 4.512, 2.735], [5.056, 10.074, 2.781], [4.392, 4.473, 0.269], [10.343, 7.081, 10.448], [3.396, 10.285, 0.269], [8.378, 3.684, 3.223], [2.104, 8.18, 1.094], [2.179, 9.328, 8.014], [9.518, 8.099, 6.12], [2.033, 5.569, 5.294], [1.096, 7.104, 7.293], [2.664, 1.864, 3.978], [5.347, 3.285, 8.675], [3.018, 4.519, 2.811], [7.936, 3.594, 8.89], [2.465, 6.466, 9.854], [10.078, 2.393, 10.608], [5.871, 0.742, 10.067], [0.002, 10.518, 0.759], [10.175, 1.599, 7.879], [7.559, 6.066, 4.731], [6.47, 6.88, 6.874], [4.759, 7.061, 1.46]], "Si": [[7.15, 10.565, 6.566], [9.668, 3.419, 4.253], [9.455, 8.209, 9.803], [2.973, 1.64, 5.514], [6.18, 5.902, 5.519], [1.53, 8.277, 2.698]]}}, "run_times": ["melt and quench on the learned potential PET-MAD-S 1.6 (with VASP's single points, to correct its pressure), 6 runs (103 atoms): 2,880 to 6,030 s each on 16 vCPUs (AMD EPYC).", "r²SCAN+rVV10 relaxation in VASP, 6 runs (103 atoms): 545 to 1,643 s each on 16 vCPUs (AMD EPYC, Intel Xeon).", "r²SCAN response to a field in VASP, 4 runs (103 atoms): 1,104 to 2,531 s each on 16 vCPUs (AMD EPYC, Intel Xeon).", "r²SCAN+rVV10 force constants in VASP, 4 runs (103 atoms): 1,294 to 1,974 s each on 16 vCPUs (AMD EPYC, Intel Xeon).", "r²SCAN+rVV10 elastic constants in VASP, 5 runs (103 atoms): 1,675 to 3,110 s each on 16 vCPUs (AMD EPYC, Intel Xeon).", "HSE06 levels in VASP, 4 runs (103 atoms): 239 to 501 s each on 16 vCPUs (AMD EPYC, Intel Xeon).", "r²SCAN optical spectrum in VASP, 4 runs (103 atoms): 1,172 to 3,332 s each on 16 vCPUs (AMD EPYC, Intel Xeon).", "r²SCAN+rVV10 elastic constants in VASP, with no result: 2,292 s on 16 vCPUs (Intel Xeon)."]}